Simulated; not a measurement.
{"formula": "TaVO5", "space_group": "Pnma", "property": "band gap", "method": {"name": "HSE06, without phonons or spin–orbit coupling, but for the values that name the coupling", "program": "dft", "known_error": "In our tests on 25 oxides of early transition metals to which it gave 2 to 4 eV, HSE06 missed the measured gap, mostly an edge of absorption, by 0.4 eV on average, and was usually too wide."}, "notes": ["The change that spin–orbit coupling makes to the gap is from HSE06 made self-consistent with it.", "Coordinates of k are in the reciprocal axes of the conventional cell."], "structure": {"cell": {"a": 11.896, "b": 5.549, "c": 6.975}, "sites": [["Ta", "4c", 0.0586, 0.25, 0.1573], ["V", "4c", 0.3456, 0.25, 0.9701], ["O", "4a", 0, 0, 0], ["O", "4c", 0.2046, 0.25, 0.0276], ["O", "4c", 0.4233, 0.25, 0.1767], ["O", "8d", 0.1238, -0.0006, 0.3417]], "relaxed_in": "r²SCAN", "starting_structure": "a measured one from the Crystallography Open Database"}, "values": {"band_gap_eV": 3.56, "gap_type": "indirect, but nearly direct", "valence_top_at": "zone-boundary point k = (0.5, 0, 0.5)", "conduction_bottom_at": "Γ", "least_direct_gap_eV": 3.58, "least_direct_gap_at": "Γ", "band_gap_with_spin_orbit_eV": 3.54, "least_direct_gap_with_spin_orbit_eV": 3.57}, "ground_state": {"method": "r²SCAN", "program": "dft", "energy_above_hull_meV_per_atom": 0, "band_gap_eV": 2.56, "band_gap_with_spin_orbit_eV": 2.55, "magnetic_order": "none"}, "run_times": {"this_property": ["HSE06 single point with band energies, 2 runs (28 atoms, bands at 1 k-point): 50 s (8 k-points) and 83 s (24 k-points) on 16 vCPUs (AMD EPYC).", "HSE06+SOC single point with band energies (28 atoms, 8 k-points, bands at 1 k-point): 7.1 min on 32 vCPUs (AMD EPYC).", "Together these used 4.4 vCPU-hours."]}}